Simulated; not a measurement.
{"formula": "CaMgCdCl6", "space_group": "P-31c", "property": "refractive index and optical absorption", "method": {"name": "r²SCAN+rVV10 by independent particles, moved to HSE06's gap, without excitons, local fields, phonons or spin–orbit coupling", "program": "dft", "known_error": "In our tests on 54 crystals with direct gaps over 1.2 eV, it missed the refractive index measured below the gap by 3% on average, while Abbe numbers were about a quarter too high, and absorption near the edge was often only half the measured."}, "notes": ["The onsets rest on HSE06's gap, which is too narrow in such halides, and leave out excitons, which lower a real edge and so take back part of that error. In our tests on five, that gap lay from 1.5 eV under the measured edge of absorption to 0.3 above it.", "The remaining notes are on the crystal's structure and ground state.", "The gap of a halide in r²SCAN+rVV10 is typically 25 to 35% too narrow, by our tests."], "values": {"refractive_index_at_long_wavelengths": 1.75, "electronic_permittivity": 3.07, "refractive_index_at_589_nm": 1.78, "refractive_index_at_589_nm_by_polarisation": {"across c": 1.78, "along c": 1.77}, "birefringence_at_long_wavelengths": 0.016, "birefringence_at_589_nm": 0.017, "abbe_number": 44, "onset_of_direct_absorption_at_1_per_μm_eV": 5.88, "onset_above_band_gap_eV": 0.07, "onset_of_direct_absorption_at_10_per_μm_eV": 6.26, "direct_absorption_at_589_nm_per_μm": 0, "efficiency_of_an_ideal_solar_cell_0.5_μm_thick_by_direct_absorption_percent": 0.0}, "structure": {"cell": {"a": 6.501, "c": 11.916}, "sites": [["Ca", "2b", 0, 0, 0], ["Mg", "2c", "1/3", "2/3", 0.25], ["Cd", "2d", "2/3", "1/3", 0.25], ["Cl", "12i", 0.0143, 0.3564, 0.1293]], "relaxed_in": "r²SCAN+rVV10", "starting_structure": "a calculated one from the Alexandria database"}, "ground_state": {"method": "r²SCAN+rVV10", "program": "dft", "energy_above_hull_meV_per_atom": 12, "magnetic_order": "none"}, "notes_on_the_results": {"notes": ["Every transition is moved up by 0.79 eV, which makes the least direct gap 5.82 eV, as in HSE06. That is also its band gap.", "The transition across r²SCAN+rVV10's least direct gap, at Γ, is allowed: its Kane energy 2|p|²/m is 1.59 eV, as a mean over polarisations (0.00 across c and 4.8 along c).", "Some polarisation reaches 1 per μm at 5.83 eV, and at 5.95 eV all of them do, a spread of 0.12 eV. By axis, it is first reached at 5.95 eV across c and 5.83 eV along c.", "Up to 13 eV, the mean ε₂, smoothed by 0.1 eV, has peaks of 2.9 at 7.9 eV, 4.4 at 8.5 eV, 4.9 at 9.8 eV and 4.3 at 12.4 eV."]}, "run_times": {"this_property": ["HSE06 single point with band energies (18 atoms, 18 k-points, bands at 4 k-points): 55 s on 16 vCPUs (Intel Xeon).", "r²SCAN+rVV10 single point with independent-particle optics (18 atoms, 48 k-points, 172 bands, k·p interpolation between the k-points): 2.1 min on 4 vCPUs (Intel Xeon).", "r²SCAN+rVV10 single point with independent-particle optics (18 atoms, 48 k-points, 1 k-point for the optics, 56 empty bands): 54 s on 4 vCPUs (Intel Xeon).", "Together these used 27 vCPU-minutes."]}}